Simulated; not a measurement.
{"formula": "Sc5TiAs6", "space_group": "C2/m", "property": "optical response and colour of a metal", "method": {"name": "r²SCAN", "program": "dft", "known_error": "In our tests on 21 metals, its reflectance near 633 nm missed the measured one by 4 percentage points in the median, but by 19 to 28 in copper, TiN and AuAl₂, and in an earlier test by 38 in VN."}, "notes": ["The spectrum is that of independent particles, without local fields or spin–orbit coupling. The free electrons' damping isn't calculated, but taken as 0.1 eV. The transitions between bands are smeared by 0.1 eV, and their lifetimes, which would smooth peaks and dips, are left out.", "A reflectance is a flat surface's at normal incidence, and the colour is that of its mirror reflection in daylight. They and ε are means over polarisations. The film is free-standing and has that mean ε, and the sunlight is AM1.5G. The sphere is far smaller than the wavelength, and a value for a range is a mean over photon energy.", "The lowest plasmon is taken as the first energy at which ε₁ rises through zero with an ε₂ under 2, or under 5 if that zero is sharp. The strongest peak of energy loss can lie far higher. Over 8 eV ε₁ often grazes zero, so the plasmon can be many eV wide, and another zero could have counted. Its energy hasn't been tested against measurement."], "values": {"unscreened_plasma_energy_of_free_electrons_eV": 3.19, "least_unscreened_plasma_energy_over_polarisations_eV": 3.06, "polarisation_of_plasmon_and_onset": "none, as they are those of the mean ε", "lowest_plasmon_eV": 17.66, "interband_onset_eV": null, "reflectance_percent": {"450 nm": 43, "550 nm": 43, "633 nm": 43, "650 nm": 42}, "permittivity_at_633_nm": {"ε1": 9.9, "ε2": 14}, "interband_ε2": {"0.5 eV": 10, "0.75 eV": 10, "1 eV": 11, "1.25 eV": 12, "1.5 eV": 12, "2 eV": 15, "3 eV": 13, "5 eV": 9.1}, "colour_CIELAB": {"L*": 72, "a*": 0, "b*": 0, "C*": 0}, "sunlight_absorbed_by_an_opaque_piece_percent": 57, "daylight_through_a_10_nm_film_percent": 29, "width_of_hyperbolic_range_eV": 0.0, "absorption_of_a_small_sphere_in_water_um2_per_um3": {"400 to 700 nm": 13, "700 to 1350 nm": 5.8}, "mean_interband_ε2_from_800_to_2500_nm": 11}, "structure": {"cell": {"a": 6.633, "b": 11.486, "c": 6.636, "beta": 109.5}, "sites": [["Sc", "2a", 0, 0, 0], ["Sc", "4g", 0, 0.3311, 0], ["Sc", "4h", 0, 0.1661, 0.5], ["Ti", "2d", 0, 0.5, 0.5], ["As", "4i", 0.257, 0, 0.7463], ["As", "8j", 0.2442, 0.3372, 0.7446]], "relaxed_in": "r²SCAN", "starting_structure": "a calculated one from the Alexandria database"}, "ground_state": {"method": "r²SCAN", "program": "dft", "energy_above_hull_meV_per_atom": 20, "magnetic_order": "none"}, "notes_on_the_results": {"notes": ["The free electrons' plasma energy is 3.19 eV (3.3 at 41° from a, 3.2 at 21° from c and 3.1 along b). The mean ε₁ first rises through zero at 0.75 eV, but with an ε₂ of 13 that is too damped to count as a plasmon. The lowest zero that is sharp, or has little loss, is the plasmon at 17.66 eV.", "Up to 8 eV, the mean ε₂ of the transitions between bands has local peaks of 15 at 2.1 eV and 7.2 at 7.1 eV. It is already over 1 at 0.3 eV, the lowest energy that is looked at, so no onset is given. A clear window, in which it stays under 1 just above the plasmon, is looked for only where the plasmon lies under 5 eV.", "The absorption of a small sphere of it in water has no strong, clear peak between 0.5 and 5 eV, but rises to 56 μm² per μm³ by 5 eV. The sphere's plasmon needs ε₁ near −3.5 and a small ε₂.", "From 6.72 eV to 6.90 eV, ε₁ is negative for one polarisation and positive for another, and that is the widest of several such stretches. But to count as hyperbolic it has to be larger in size than ε₂ in both, and no such range is 0.05 eV wide. Within that stretch it comes nearest at 6.76 eV, where ε is −0.15 + 5.7i along b and 0.05 + 6.0i at 28° from c."]}, "run_times": {"this_property": ["r²SCAN single point with independent-particle optics (12 atoms, 256 k-points, 128-point k-mesh for the optics, 180 bands, k·p interpolation between the k-points): 68 s on 16 vCPUs (AMD EPYC)."]}}